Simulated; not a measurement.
{"formula": "Ta3Nb4Mn", "space_group": "P4/mmm", "property": "magnetic ground state among collinear orders", "method": {"name": "r²SCAN", "program": "dft", "known_error": "On metals of V to Ni other than oxides and halides in our tests, it told rightly whether a magnet has a net moment or is an antiferromagnet in 82 of 96, made strong magnets' net moments 14% too large on average, and gave moments to 13 of 22 that have no magnetic order. Its competing phases and elements may have used any of our builds. Put on one zero, their energies agreed within 0.13 meV per atom in nine of ten, but about one magnetic run in fifty ended in another state."}, "notes": ["The moments are spins alone, and a site's is that within a sphere whose radius is about 0.4 of its atom's shortest bond.", "A label such as Ta1 counts that element's sites, in the structure's order.", "The values with spin–orbit coupling rest on a further run, with no atom moved and the spins started along c. All the others leave it out.", "Plain r²SCAN's moments in the antiferromagnetic metals that we tested were about right where the measured ones are large, but 1 to 2 μB too high where those are about 2 μB or less. Plain r²SCAN also gives moments, small or large, to many metals that have no magnetic order."], "caution": "Some of these results are doubtful; see the notes after them.", "values": {"magnetic_order": "antiferromagnetic", "kind_of_order_is_decided_in_this_method": false, "net_moment_μB_per_formula_unit": 0.0, "site_moments_μB": {"Ta1": [0.04, -0.04, 0.0], "Ta2": [0.04, -0.04, 0.0], "Nb2": [0.5, -0.5], "Mn": [2.84, -2.84]}, "with_spin_orbit": {"sizes_of_spin_moments_μB": {"Nb": {"from": 0.02, "to": 0.5}, "Mn": 2.85}}, "without_it_on_the_same_k_points": {"sizes_of_spin_moments_μB": {"Nb": {"from": 0.02, "to": 0.5}, "Mn": 2.85}}, "list_of_orders": [{"order": "parallel spins on Mn with Nb2 opposed", "energy_meV_per_magnetic_atom": 0}, {"order": "the ground state's order (spins opposed in none of the Mn–Mn pairs at 3.27 Å, none at 4.63 Å and half at 13.02 Å)", "energy_meV_per_magnetic_atom": 6.4}, {"order": "spins opposed in none of the Mn–Mn pairs at 3.27 Å, none at 4.63 Å and all at 13.02 Å", "energy_meV_per_magnetic_atom": 17.6}, {"order": "spins opposed in half of the Mn–Mn pairs at 3.27 Å, all at 4.63 Å and all at 13.02 Å", "energy_meV_per_magnetic_atom": 79}, {"order": "spins opposed in all of the Mn–Mn pairs at 3.27 Å, none at 4.63 Å and all at 13.02 Å", "energy_meV_per_magnetic_atom": 230}]}, "structure": {"cell": {"a": 3.273, "c": 13.019}, "sites": [["Ta", "1a", 0, 0, 0], ["Ta", "2g", 0, 0, 0.2559], ["Nb", "2h", 0.5, 0.5, 0.1294], ["Nb", "2h", 0.5, 0.5, 0.3832], ["Mn", "1b", 0, 0, 0.5]], "relaxed_in": "r²SCAN", "starting_structure": "a calculated one from the Alexandria database"}, "ground_state": {"method": "r²SCAN", "program": "dft", "energy_above_hull_meV_per_atom": 69}, "notes_on_the_results": {"notes": ["By their coarse meshes of k-points, the list's energies can be several meV off.", "The magnetic order is undecided, since the lowest states are too close to rank with confidence. One of them has a net moment of 1.4 μB per formula unit, and the values are for another. Spins are parallel out to 11.80 Å, and opposed in half of the Mn–Mn pairs at 13.02 Å and in none at 13.09 Å. The spins form (001) layers 13.0 Å apart, two up and two down.", "This is the lowest state found from ten collinear starts. The list's distances and energies, per Mn, are from rougher runs with fewer k-points, on the structure relaxed from parallel spins. With the full k-points, and relaxed only where that promised a gain, this state lies 1.7 meV per Mn below the state whose large Mn spins are parallel. Relaxing this order promised next to no gain, so its structure is the one to which the parallel start relaxed. The list leaves out further states, from +93 up."]}}